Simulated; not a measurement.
{"formula": "YInTe3", "space_group": "Ama2", "property": "barrier to an ion's migration", "of": {"ion": "Y", "charge": 3, "mechanism": "interstitial", "path": "the easiest"}, "method": {"name": "a search for hops in the learned potential PET-MAD, which gave no path to be calculated in r²SCAN+rVV10", "program": "UPET 0.3.1 and ASE 3.30", "known_error": "For insulators' own interstitials we have compared only four barriers with measurements, and plain r²SCAN was 0.2 to 0.4 eV too low for F in three fluorites, and 0.06 for Ag in AgBr."}, "notes": ["Within one search, any second potential only recalculates the energies, with no atom moved, and its figures aren't given here.", "The values leave out spin–orbit coupling.", "The remaining notes are on the crystal's structure and ground state.", "Without spin–orbit coupling, a narrow gap in r²SCAN+rVV10 of a compound of Sb, Te, Hg or Tl can be too wide as well as too narrow.", "With spin–orbit coupling a gap in r²SCAN+rVV10 is usually too narrow, so it needn't be nearer the real one than the gap without."], "values": {"barrier_eV": null}, "structure": {"cell": {"a": 4.418, "b": 23.582, "c": 7.241}, "sites": [["Y", "4b", 0.25, 0.1684, 0], ["In", "4b", 0.25, 0.3759, 0.0702], ["Te", "4b", 0.25, 0.0679, 0.7297], ["Te", "4b", 0.25, 0.2709, 0.2661], ["Te", "4b", 0.25, 0.3966, 0.6966]], "relaxed_in": "r²SCAN+rVV10", "starting_structure": "a calculated one from the Alexandria database"}, "ground_state": {"method": "r²SCAN+rVV10", "program": "dft", "energy_above_hull_meV_per_atom": 41, "magnetic_order": "none"}, "notes_on_the_results": {"notes": ["No barrier is given, since in the learned potential PET-MAD the atoms round the interstitial rearrange too far for it to be followed from site to site, which can be a sign that the crystal itself is unstable. That rests on structures that the potential relaxed and DFT didn't."]}, "run_times": {"this_property": ["The learned potential PET-MAD, relaxations and nudged elastic bands for an interstitial's hops, unfinished (81 atoms): 2.0 min on 16 vCPUs (AMD EPYC)."]}}